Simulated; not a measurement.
{"formula": "MoCrP2", "space_group": "Imm2", "property": "plasma frequency and Fermi velocity", "method": {"name": "r²SCAN", "program": "The DFT code and BoltzTraP2 26.3.1", "known_error": "In our tests on 28 metals, its plasma frequencies missed the measured ones by 13% in the median and were mostly too high, most of all in the magnets Fe and FeSn, at 1.7 and 2.6 times the measured."}, "notes": ["BoltzTraP2 interpolated the bands from 2160 irreducible k-points. The sums over the Fermi surface are at 300 K, without spin–orbit coupling. The plasma frequency is Drude's, unscreened. All electrons are taken to have one mean free path λ, which isn't calculated. Correlations that make electrons heavier are left out.", "These are the figures of the magnetic order that is given, and can change much with that order.", "The remaining notes are on the crystal's structure and ground state.", "r²SCAN puts the magnetic metals Cr, Fe and Co too low in energy beside many of their compounds, so one that has been made can seem unstable, most of all where that element is among its competing phases.", "r²SCAN can give a metal moments that are too large, or that the real one lacks, and can choose the wrong order."], "structure": {"cell": {"a": 3.236, "b": 3.167, "c": 10.756}, "sites": [["Mo", "2a", 0, 0, 0], ["Cr", "2b", 0, 0.5, 0.2563], ["P", "2a", 0, 0, 0.5916], ["P", "2b", 0, 0.5, 0.8286]], "relaxed_in": "r²SCAN", "starting_structure": "a calculated one from the Alexandria database"}, "values": {"plasma_frequency_eV": 2.55, "rms_fermi_velocity_1e5_m_per_s": 2.9, "resistivity_times_mean_free_path_1e-16_ohm_m2": 25.0, "lowest_plasma_frequency_eV": 0.79, "highest_plasma_frequency_eV": 3.68, "resistivity_times_mean_free_path_along_best_axis_1e-16_ohm_m2": 14.4, "resistivity_times_mean_free_path_along_worst_axis_1e-16_ohm_m2": 155}, "ground_state": {"method": "r²SCAN", "program": "dft", "energy_above_hull_meV_per_atom": 96, "magnetic_order": "antiferromagnetic"}, "notes_on_the_results": {"notes": ["The plasma frequency is 3.68 eV along b, 2.32 along a and 0.79 along c, with a root mean square of 2.55. On their own k-mesh, these sums have 0.41 states per eV and atom at the Fermi level.", "The resistivity times λ is 14.4 × 10⁻¹⁶ Ω m² along b, 22.8 along a and 155 along c, with a harmonic mean of 25.0."]}, "run_times": {"this_property": ["r²SCAN single point with band energies, 8 runs (8 atoms, 792 k-points, spin-polarised): from 15 s (bands at 320 k-points) to 91 s (bands at 1,080 k-points) on 16 vCPUs, summing to 4.6 min.", "BoltzTraP2, band interpolation and Boltzmann transport, 4 runs (8 atoms, 8 bands): from 6 s (320 irreducible k-points) to 29 s (2,160 irreducible k-points) on 4 vCPUs (AMD EPYC), summing to 50 s.", "Together these used 76 vCPU-minutes."]}}